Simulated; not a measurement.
{"formula": "ScMgAuIn", "space_group": "F-43m", "property": "plasma frequency and Fermi velocity", "method": {"name": "r²SCAN", "program": "The DFT code and BoltzTraP2 26.3.1", "known_error": "In our tests on 28 metals, its plasma frequencies missed the measured ones by 13% in the median and were mostly too high, most of all in the magnets Fe and FeSn, at 1.7 and 2.6 times the measured."}, "notes": ["BoltzTraP2 interpolated the bands from 104 irreducible k-points. The sums over the Fermi surface are at 300 K, without spin–orbit coupling. The plasma frequency is Drude's, unscreened. All electrons are taken to have one mean free path λ, which isn't calculated. Correlations that make electrons heavier are left out."], "values": {"plasma_frequency_eV": 5.62, "rms_fermi_velocity_1e5_m_per_s": 9.04, "resistivity_times_mean_free_path_1e-16_ohm_m2": 14.2}, "structure": {"cell": {"a": 6.83}, "sites": [["Sc", "4a", 0, 0, 0], ["Mg", "4b", 0.5, 0.5, 0.5], ["Au", "4c", 0.25, 0.25, 0.25], ["In", "4d", 0.75, 0.75, 0.75]], "relaxed_in": "r²SCAN", "starting_structure": "a calculated one from the Alexandria database"}, "ground_state": {"method": "r²SCAN", "program": "dft", "energy_above_hull_meV_per_atom": 46, "magnetic_order": "none"}, "notes_on_the_results": {"notes": ["On their own k-mesh, these sums have 0.29 states per eV and atom at the Fermi level."]}, "run_times": {"this_property": ["r²SCAN single point with band energies, 3 runs (4 atoms, 8×8×8 k-mesh): from 9 s (bands at 45 k-points) to 19 s (bands at 320 k-points) on 4 vCPUs (AMD EPYC), summing to 38 s.", "BoltzTraP2, band interpolation and Boltzmann transport, 2 runs (4 atoms, 3 bands): 8 s (45 irreducible k-points) and 8 s (104 irreducible k-points) on 4 vCPUs (AMD EPYC).", "Together these used 3.6 vCPU-minutes."]}}